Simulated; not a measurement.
{"formula": "Ca6Au2NS", "space_group": "P2_1/c", "property": "orbital make-up of the electronic states", "method": {"name": "r²SCAN+rVV10, with Löwdin's projections of the states", "program": "our DFT code", "known_error": "In our tests on 61 crystals, our DFT code and VASP agreed within 0.05 eV on a centre and 1 point on a share nine times in ten, but another choice of orbitals often changes a share by 10 to 60% of itself, and typically moves a centre by 0.1 eV, or by 0.3 for an early metal's d and 0.7 for a metal's p."}, "notes": ["Our DFT code projects the states on free atoms' orbitals, made orthogonal by Löwdin's method, and our own script averages over energy, so counts and shares are approximate.", "A shell's centre is the mean energy of the middle 80% of its filled states, over all its element's atoms, and its marks are the means around their 10% and 90% points. Its count includes its share of the bonds, so a formally empty shell has one too.", "What a shell has below the lowest energy that is counted, as in the 2s bands of N, O and F, is left out, so its count can be short.", "Energies are from the Fermi level, and states are counted down to −12 eV. A shell may have gaps between its marks, so its centre is a mean and needn't be a level. Weight in a distant band can pull a mark far out, and the centre too.", "Densities of states are of both spins, and are converged to about 5%, except beside narrow peaks and in dips. Those at the Fermi level are averaged over about 0.1 eV, so beside a steep edge they take in its tail.", "The empty d shell of Ca is projected on for the shares, and not for the counts.", "The d shell of Ca is wide enough to take in part of the neighbours' states, so its weight at the Fermi level can be too high.", "These states are calculated without spin–orbit coupling, which would split Au 5d."], "caution": "Some of these results are doubtful; see the notes after them.", "values": {"filled_shells": {"Au 5d": {"electrons_per_atom": 9.9, "centre_eV": -4.57, "lower_mark_eV": -4.8, "upper_mark_eV": -4.3}, "N 2p": {"electrons_per_atom": 4.9, "centre_eV": -2.4, "lower_mark_eV": -2.7, "upper_mark_eV": -1.9}, "S 3p": {"electrons_per_atom": 5.4, "centre_eV": -4.02, "lower_mark_eV": -4.9, "upper_mark_eV": -3.0}}, "states_at_the_fermi_level_per_eV_per_atom": 0.63, "mean_states_per_eV_per_atom_in_ranges_from_the_fermi_level": {"−1.5 to 0 eV": 0.33, "−0.3 to 0 eV": 0.64, "0 to 0.3 eV": 0.45, "0 to 1.5 eV": 0.47}, "shares_at_the_fermi_level_percent": {"Ca 3d": 49, "N 2p": 4, "S 3p": 2, "Au 5d": 1, "the rest": 44}, "states_at_the_fermi_level_per_eV_per_atom_of_its_element": {"Ca 3d": 0.52, "Au 5d": 0.033, "N 2p": 0.24, "S 3p": 0.13}}, "structure": {"cell": {"a": 6.841, "b": 7.308, "c": 11.989, "beta": 124.16}, "sites": [["Ca", "4e", 0.1385, 0.0247, 0.233], ["Ca", "4e", 0.2248, 0.7159, 0.049], ["Ca", "4e", 0.3362, 0.1812, 0.0467], ["Au", "4e", 0.2768, 0.0724, 0.7498], ["N", "2a", 0, 0, 0], ["S", "2d", 0.5, 0, 0.5]], "relaxed_in": "r²SCAN+rVV10", "starting_structure": "a calculated one from the Alexandria database"}, "ground_state": {"method": "r²SCAN+rVV10", "program": "our DFT code", "energy_above_hull_meV_per_atom": 100, "magnetic_order": "none"}, "notes_on_the_results": {"notes": ["Within 1.5 eV of the Fermi level the density of states, per eV and atom and averaged over about 0.1 eV, is highest (0.69) at −0.10 eV. It stays above half of that from −0.62 to +1.23 eV. Unaveraged, it is under 0.002, as in a gap or a very light band, from about −2.17 to −1.47 eV.", "The rest of the states lies in shells that aren't named, such as most elements' outer s, or in no orbital, as between the atoms. At the Fermi level it is so large that the named shells are a poor description. Most metals' empty p shells aren't projected on, so their neighbours' counts and shares take in part of that weight."]}, "run_times": {"this_property": ["Our DFT code, r²SCAN+rVV10 single point with density of states, 2 runs (20 atoms, 100 k-points, 630-point k-mesh for the density of states): 2.1 to 2.3 min each on 16 vCPUs (Intel Xeon).", "Of these, the runs added for the analysis of the shells (methods run: r²SCAN+rVV10) used 37 vCPU-minutes.", "Of these, the runs added for the analysis of the Fermi level (methods run: r²SCAN+rVV10) used 34 vCPU-minutes.", "A calculation may also rest on runs that weren't added for it."]}}